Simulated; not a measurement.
{"series": "Core levels after adsorption of NiCp2 on bare silicides and aluminides", "what_changes": "the compound", "about": "These values are gathered from the members' own records, and the series may have further members that aren't given here. A pair of members is compared in the methods that have both. The methods disagree on it if two put it in opposite orders, each by more than any stated margin, and it's otherwise too close to tell if one is within that margin. Signs are counted likewise. A percentage is null where the mean size is within the margin. Agreement between methods doesn't show that they're right.", "quantities": [{"quantity": "Ni 2p3/2 binding energy from the Fermi level, in eV", "methods_and_checks": ["Plane-wave PAW DFT in VASP 6.6.1, as the difference of total energies with and without a core hole, corrected on a surface for the hole's periodic images. Each functional takes the same structure, which r²SCAN+rVV10 in our DFT code relaxed, mostly from a learned potential's proposal. Each element's binding energies are tied to one measured line, so the functionals' agreement on their size shows little, and it's their changes between members that test them. The runs have a frozen core, and on our test molecules r²SCAN's 2p shifts of Al, Si, P and S were on average 6 to 7% larger than all-electron PySCF's, by up to 0.6 eV, and some metals' were off by as large a share or more. A small shift whose initial- and final-state parts nearly cancel can be off by a larger one. A member with unlike atoms of an element gives the sort that its note names. Unless the quantity names an element, that atom can be of another element from one member to the next, as the one that binds comes first. Outside metals each face has its own zero, its vacuum level, so a change of binding energy between faces includes that of their potentials, and spectra wouldn't show it as it stands. Members can differ in their site and coverage, and their own records have the known errors."], "members": [{"member": "bare CoSi₂(111), ending in a Si–Co–Si trilayer", "note": "2p3/2 of Ni in NiCp2, bonded to 6 C, and to Si and Co of the surface; its own record has a doubt; its sort is unchecked against measurements", "r²SCAN": 852.94, "RPBE": 852.88, "PBEsol": 852.9}, {"member": "bare NiSi(010), in the setting Pnma, whose b is the shortest axis", "note": "2p3/2 of Ni in NiCp2, bonded to 8 C; its own record has a doubt; its sort is unchecked against measurements", "r²SCAN": 853.26, "RPBE": 853.23, "PBEsol": 853.21}, {"member": "bare RuAl(110)", "note": "2p3/2 of Ni in NiCp2, bonded to 4 C, and to 2 Al and 2 Ru of the surface; its own record has a doubt; its sort is unchecked against measurements", "r²SCAN": 852.49, "RPBE": 852.49, "PBEsol": 852.49}], "agreement": {"margin": 0.1, "all methods": {"on_each_member's_sign": {"agree": 3, "disagree": 0}, "on_each_pair's_order": {"agree": 3, "disagree": 0}}, "RPBE against r²SCAN": {"on_each_member's_sign": {"agree": 3, "disagree": 0}, "on_each_pair's_order": {"agree": 3, "disagree": 0}, "mean_difference": -0.03, "mean_absolute_difference_as_percent_of_the_mean_size": 0.0, "mean_absolute_difference_in_changes_between_members_as_percent_of_their_mean_size": 7.8}, "PBEsol against r²SCAN": {"on_each_member's_sign": {"agree": 3, "disagree": 0}, "on_each_pair's_order": {"agree": 3, "disagree": 0}, "mean_difference": -0.03, "mean_absolute_difference_as_percent_of_the_mean_size": 0.0, "mean_absolute_difference_in_changes_between_members_as_percent_of_their_mean_size": 6.5}}}, {"quantity": "C 1s binding energy from the Fermi level, in eV", "methods_and_checks": ["Plane-wave PAW DFT in VASP 6.6.1, as the difference of total energies with and without a core hole, corrected on a surface for the hole's periodic images. Each functional takes the same structure, which r²SCAN+rVV10 in our DFT code relaxed, mostly from a learned potential's proposal. Each element's binding energies are tied to one measured line, so the functionals' agreement on their size shows little, and it's their changes between members that test them. The runs have a frozen core, and on our test molecules r²SCAN's 2p shifts of Al, Si, P and S were on average 6 to 7% larger than all-electron PySCF's, by up to 0.6 eV, and some metals' were off by as large a share or more. A small shift whose initial- and final-state parts nearly cancel can be off by a larger one. A member with unlike atoms of an element gives the sort that its note names. Unless the quantity names an element, that atom can be of another element from one member to the next, as the one that binds comes first. Outside metals each face has its own zero, its vacuum level, so a change of binding energy between faces includes that of their potentials, and spectra wouldn't show it as it stands. Members can differ in their site and coverage, and their own records have the known errors."], "members": [{"member": "bare CoSi₂(111), ending in a Si–Co–Si trilayer", "note": "1s of C in NiCp2, bonded to H and 2 C, and to Si and Co of the surface; its own record has a doubt; its sort is unchecked against measurements", "r²SCAN": 284.41, "RPBE": 284.44, "PBEsol": 284.55}, {"member": "bare NiSi(010), in the setting Pnma, whose b is the shortest axis", "note": "1s of C in NiCp2, bonded to H and 2 C, and to Si of the surface; its own record has a doubt; its sort is unchecked against measurements", "r²SCAN": 283.93, "RPBE": 283.98, "PBEsol": 284.07}, {"member": "bare RuAl(110)", "note": "1s of C in NiCp2, bonded to H and 2 C, and to Ru of the surface; its own record has a doubt; its sort is unchecked against measurements", "r²SCAN": 283.97, "RPBE": 284.02, "PBEsol": 284.14}], "agreement": {"margin": 0.1, "all methods": {"on_each_member's_sign": {"agree": 3, "disagree": 0}, "on_each_pair's_order": {"agree": 2, "disagree": 0, "too_close_to_tell": 1}}, "RPBE against r²SCAN": {"on_each_member's_sign": {"agree": 3, "disagree": 0}, "on_each_pair's_order": {"agree": 2, "disagree": 0, "too_close_to_tell": 1}, "mean_difference": 0.0433, "mean_absolute_difference_as_percent_of_the_mean_size": 0.0, "mean_absolute_difference_in_changes_between_members_as_percent_of_their_mean_size": 4.2}, "PBEsol against r²SCAN": {"on_each_member's_sign": {"agree": 3, "disagree": 0}, "on_each_pair's_order": {"agree": 2, "disagree": 0, "too_close_to_tell": 1}, "mean_difference": 0.15, "mean_absolute_difference_as_percent_of_the_mean_size": 0.1, "mean_absolute_difference_in_changes_between_members_as_percent_of_their_mean_size": 6.2}}}, {"quantity": "shift from the substrate's own line, of a surface atom that the species has changed, in eV", "methods_and_checks": ["Plane-wave PAW DFT in VASP 6.6.1, as the difference of total energies with and without a core hole, corrected on a surface for the hole's periodic images. Each functional takes the same structure, which r²SCAN+rVV10 in our DFT code relaxed, mostly from a learned potential's proposal. Each element's binding energies are tied to one measured line, so the functionals' agreement on their size shows little, and it's their changes between members that test them. The runs have a frozen core, and on our test molecules r²SCAN's 2p shifts of Al, Si, P and S were on average 6 to 7% larger than all-electron PySCF's, by up to 0.6 eV, and some metals' were off by as large a share or more. A small shift whose initial- and final-state parts nearly cancel can be off by a larger one. A member with unlike atoms of an element gives the sort that its note names. Unless the quantity names an element, that atom can be of another element from one member to the next, as the one that binds comes first. Outside metals each face has its own zero, its vacuum level, so a change of binding energy between faces includes that of their potentials, and spectra wouldn't show it as it stands. Members can differ in their site and coverage, and their own records have the known errors."], "members": [{"member": "bare CoSi₂(111), ending in a Si–Co–Si trilayer", "note": "2p3/2 of surface Co bonded to H and 7 Si, and to C of the species; its own record has a doubt; its sort is unchecked against measurements", "r²SCAN": -0.09, "RPBE": -0.1, "PBEsol": -0.09}, {"member": "bare NiSi(010), in the setting Pnma, whose b is the shortest axis", "note": "2p3/2 of surface Si bonded to 4 Ni and Si, and to C of the species; its own record has a doubt; its sort is unchecked against measurements", "r²SCAN": -0.33, "RPBE": -0.34, "PBEsol": -0.31}, {"member": "bare RuAl(110)", "note": "3d5/2 of surface Ru bonded to 6 Al and 4 Ru, and to 2 C of the species; its own record has a doubt; its sort is unchecked against measurements", "r²SCAN": 0.33, "RPBE": 0.31, "PBEsol": 0.31}], "agreement": {"margin": 0.1, "all methods": {"on_each_member's_sign": {"agree": 2, "disagree": 0, "too_close_to_tell": 1}, "on_each_pair's_order": {"agree": 3, "disagree": 0}}, "RPBE against r²SCAN": {"on_each_member's_sign": {"agree": 2, "disagree": 0, "too_close_to_tell": 1}, "on_each_pair's_order": {"agree": 3, "disagree": 0}, "mean_difference": -0.0133, "mean_absolute_difference_as_percent_of_the_mean_size": 5.3, "mean_absolute_difference_in_changes_between_members_as_percent_of_their_mean_size": 1.5}, "PBEsol against r²SCAN": {"on_each_member's_sign": {"agree": 2, "disagree": 0, "too_close_to_tell": 1}, "on_each_pair's_order": {"agree": 3, "disagree": 0}, "mean_difference": 0.0, "mean_absolute_difference_as_percent_of_the_mean_size": 5.3, "mean_absolute_difference_in_changes_between_members_as_percent_of_their_mean_size": 6.1}}}]}